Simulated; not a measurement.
{"property": "migration barrier of a dopant or an impurity", "host": "SrTiO3", "host_structure": "tetragonal", "guest": "Si", "defect": "interstitial Si", "charge": 4, "unpaired_electrons": 0, "choice_of_charge": "A rough first look in r²SCAN tried the charges +4, +2 and 0, and set aside 0, for which it had no lowest form that held its carriers. This one was taken as the lowest of the rest over part of the gap. It needn't be the stable one at a given Fermi level.", "definition": "The highest point of the lowest path that was found on which the guest can travel without end in at least one direction, counted from the defect's lowest form (a form is a relaxed local minimum), at a fixed charge and spin. As for diffusion in equilibrium, the path needn't pass through that form, though a guest that starts there has to get out of it first. The guest may take a host atom's site while that atom stays beside it (within 3.3 Å for the lowest form, unless the path has a lower one, and about 4.7 Å on the way, or 0.3 Å more in the larger cell). It leaves out the energy to form the defect, and any trapping at others.", "method": "Plane-wave PAW DFT in our DFT code, on the host's r²SCAN lattice, with the supercell fixed and all atoms free. Forms were relaxed from many starts and joined by climbing-image elastic bands, in r²SCAN at 420 eV, in 80 sites with one mean-value k-point. The search then went on from its low forms and hops in 270 sites with one mean-value k-point. In all it took 144 relaxations and 135 bands in r²SCAN. r²SCAN's barrier is from single points on the deciding structures, at 520 eV with 2×2×2 k-points. HSE06's adds to each of those the change from r²SCAN to HSE06 in the 80-site cell, where both relaxed the forms and the bands. HSE06 had no search of its own. The barrier has no spin polarisation. Single points at 420 eV, with the searches' k-points, then tested the lowest form and the highest saddle against r²SCAN's triplet and, if that lay under 2.5 eV above, against a start with opposite spins. Warnings about magnetism can come from those. A charged cell has a uniform background, and no correction, which would nearly cancel in a barrier. There is no zero-point, thermal, spin–orbit or added dispersion term.", "known_errors": "Against measured barriers of interstitials, r²SCAN missed 13 in covalent semiconductors, mostly silicon, by 0.11 eV on average (at worst 0.75 too low); 5 of H, Li and He in TiO₂, SnO₂ and In₂O₃ by 0.42 eV on average (at worst 1.15 too low); and 10 loosely measured ones, most in nitrides, by 0.43 eV on average (at worst 1.15 too low). HSE06 did about as well. None was of a halogen or in HfO₂, ZrO₂ or Al₂O₃, and a measured barrier can include trapping or be along a harder direction. The search can miss a lower form or path. A second one, with other random starts and twice the effort, moved 3 of 97 barriers by over 0.1 eV. VASP, on the same structures, came within 0.02 eV of 18 r²SCAN barriers of closed-shell defects in hosts with a gap, on average, and 0.11 at worst.", "migration_barrier_eV": {"r2SCAN": 1.46, "HSE06": 1.47}, "r2SCAN_barrier_is_for_travel": "in all three dimensions, to within about 0.05 eV", "directions": {"about": "These are r²SCAN's as relaxed, and those by extent count from form A. Directions and planes are in the conventional cell, and stand for their equivalents, which together may span more dimensions than one path does. All but the lowest had a lighter search, and so are upper bounds.", "r2SCAN_barriers_by_extent_of_travel_eV": {"along [0 0 1]": 1.45, "in all three dimensions": 1.49}}, "path": {"about": "Structures and energies here are r²SCAN's as relaxed, before the final single points, and energies count from form A. A letter stands for all of a form's copies by symmetry, and a hop may be taken either way. Up to five of the lowest forms are listed, with those on the path. Other atoms than those named may lie well off their sites.", "forms": {"A": {"r2SCAN_energy_eV": 0.0, "is": "Si between the sites. Nearest to the guest are 4 O at 1.61 to 1.66 Å."}, "B": {"r2SCAN_energy_eV": 0.02, "is": "Si between the sites. Nearest to the guest are 4 O at 1.61 to 1.66 Å."}, "C": {"r2SCAN_energy_eV": 0.02, "is": "Si between the sites. Nearest to the guest are 4 O at 1.61 to 1.66 Å."}, "D": {"r2SCAN_energy_eV": 0.03, "is": "Si between the sites. Nearest to the guest are 4 O at 1.61 to 1.66 Å."}, "E": {"r2SCAN_energy_eV": 0.04, "is": "Si between the sites. Nearest to the guest are 4 O at 1.61 to 1.66 Å."}, "F": {"r2SCAN_energy_eV": 0.19, "is": "Si between the sites. Nearest to the guest are 5 O at 1.61 to 1.77 Å."}, "G": {"r2SCAN_energy_eV": 0.24, "is": "Si between the sites. Nearest to the guest are 5 O at 1.61 to 1.77 Å."}, "H": {"r2SCAN_energy_eV": 0.71, "is": "Si between the sites. Nearest to the guest are 5 O at 1.70 to 1.77 Å."}, "I": {"r2SCAN_energy_eV": 0.88, "is": "Si between the sites. Nearest to the guest are 4 O at 1.64 to 1.65 Å."}}, "hops": [{"hop": 1, "between": ["A", "F"], "largest_moves": "O by 0.7 Å and Si by 0.5 Å", "r2SCAN_energies_along_it_eV": [0.04, 0.08, 0.38, 0.23, 0.22]}, {"hop": 2, "between": ["F", "D"], "largest_moves": "Si by 0.8 Å and O by 0.7 Å", "r2SCAN_energies_along_it_eV": [0.19, 0.38, 0.2, 0.06, 0.03]}, {"hop": 3, "between": ["D", "C"], "largest_moves": "O by 1.3 Å, O by 1.3 Å and Si by 0.7 Å", "r2SCAN_energies_along_it_eV": [0.03, 0.3, 0.81, 0.91, 0.2, 0.04]}, {"hop": 4, "between": ["C", "G"], "largest_moves": "O by 0.7 Å, Si by 0.6 Å and O by 0.6 Å", "r2SCAN_energies_along_it_eV": [0.06, 0.14, 0.41, 0.25, 0.25]}, {"hop": 5, "between": ["A", "H"], "largest_moves": "O by 1.0 Å and Si by 0.5 Å", "r2SCAN_energies_along_it_eV": [0.0, 0.05, 0.33, 0.84, 0.71]}, {"hop": 6, "between": ["H", "I"], "largest_moves": "O by 1.2 Å, O by 1.0 Å and Si by 0.6 Å", "r2SCAN_energies_along_it_eV": [0.71, 1.45, 1.06, 0.92, 0.88], "is_the_highest": true}, {"hop": 7, "between": ["I", "I"], "largest_moves": "O by 0.9 Å, O by 0.9 Å, O by 0.8 Å and O by 0.8 Å", "r2SCAN_energies_along_it_eV": [0.9, 0.95, 1.08, 0.9, 0.88]}], "a_sequence_of_hops_that_repeats": [1, 2, 3, 4, 4, 3, 2, 1, 5, 6, 7, 6, 5], "at_the_highest_saddle": "Nearest to the guest are 4 O at 1.66 to 1.70 Å."}, "r2SCAN_as_relaxed_by_sites_in_the_supercell_eV": {"80": 1.34, "270": 1.45, "80, for the larger cell's form and saddle": 1.32}, "structures": {"about": "The cells are the host's r²SCAN ones. The atoms are those within 4.5 Å of the guest, in Å from it, as r²SCAN relaxed them. The saddle needn't lie beside the lowest form.", "space_group": "I4/mcm (140)", "conventional_cell_ang": [[5.518, 0.0, 0.0], [0.0, 5.518, 0.0], [0.0, 0.0, 7.827]], "supercell_ang": [[-16.554, 0.0, 0.0], [0.0, 16.554, 0.0], [8.277, -8.277, -11.741]], "lowest_form": ["Si 0.00 0.00 0.00", "O 0.78 1.18 0.77", "O -1.54 0.49 0.05", "O 0.25 -1.42 0.74", "O 1.07 -0.19 -1.25", "Ti 2.32 -0.38 0.52", "Sr -1.15 -0.42 -2.34", "Ti -0.91 2.60 0.30", "Sr -1.03 -0.34 2.63", "O -0.74 2.37 -1.62", "O -2.49 -1.99 0.34", "O 2.33 -0.45 2.32", "Ti -1.03 -3.15 0.25", "O -0.84 -2.95 -1.62", "O -1.14 2.38 2.26", "Sr 1.87 2.45 -1.68", "O 3.52 0.85 0.12", "O 3.11 -1.91 0.05", "Ti -3.72 -0.44 0.24", "O 0.43 0.97 -3.78", "O 0.34 3.90 0.40", "Sr 1.95 2.53 2.39", "Sr 1.79 -3.13 -1.75", "O -3.64 -0.41 -1.68", "O -1.01 -3.23 2.31", "O 0.50 -1.76 -3.73", "O -3.53 -0.27 2.26", "Ti 1.86 -0.33 -3.78", "O 0.52 1.00 4.09", "Sr 1.84 -3.11 2.28", "O -2.43 3.56 0.20", "O 0.63 -4.30 0.32"], "highest_saddle": ["Si 0.00 0.00 0.00", "O 1.00 1.22 0.51", "O 1.01 -1.23 0.48", "O -1.26 -1.14 -0.14", "O -1.25 1.14 -0.22", "O 1.86 0.01 -1.64", "Sr -0.43 -0.01 -2.59", "Sr -0.36 0.00 2.63", "Ti 2.70 0.00 0.12", "Ti -0.30 2.90 0.17", "Ti -0.29 -2.91 0.16", "Ti -3.08 0.00 0.10", "O -0.14 -2.71 -1.93", "O -0.11 2.76 -1.94", "O -2.81 0.03 1.97", "O 2.79 0.00 2.07", "O -0.51 2.79 2.03", "O -0.49 -2.81 2.03", "O -3.07 -0.03 -1.97", "O 3.84 -1.40 -0.13", "O 3.84 1.39 -0.13", "Sr 2.46 2.75 -1.90", "Sr 2.45 -2.77 -1.90", "O 1.14 -4.06 0.14", "O 1.13 4.06 0.17", "Sr 2.50 2.75 2.12", "Sr 2.49 -2.77 2.11", "O 1.14 1.40 3.93", "O 1.15 -1.40 3.93", "O -1.71 4.04 -0.06", "O -1.69 -4.05 -0.06", "O 1.08 1.37 -4.03", "O 1.09 -1.38 -4.03", "O -4.22 1.43 0.09", "O -4.23 -1.41 0.12"]}, "warnings_in_any_run_including_those_set_aside": {"cutoff_below_recommended": "The cutoff of 420 eV is below the recommended 500 eV.", "lost_moment": "An atom or the cell lost its initial magnetic moment.", "neb_end_point": "The last end point is at least 0.180 eV higher than another geometry on the same side of the energy maximum, so the barrier from this end point is underestimated.", "barrier_in_doubt": "The path is highest at an end point, so it has no barrier, to the accuracy of force_tolerance."}, "run_times": ["a first look at one charge, with several r²SCAN relaxations side by side, in our DFT code (81 atoms): 260 s on 16 vCPUs (AMD EPYC).", "a stretch of the search, which is many r²SCAN relaxations and elastic bands, in our DFT code, 8 runs (81 to 271 atoms): 2,199 to 6,782 s each on 16 vCPUs (AMD EPYC, Intel Xeon).", "r²SCAN single point, in our DFT code, 2 runs (81 atoms): 21 to 24 s each on 16 vCPUs (AMD EPYC).", "r²SCAN single point, at the higher cutoff and on the finer mesh, in our DFT code, 6 runs (271 atoms): 340 to 448 s each on 16 vCPUs (AMD EPYC).", "relaxations in r²SCAN and then in HSE06, in our DFT code, 3 runs (81 atoms): 87 to 94 s each on 16 vCPUs (AMD EPYC).", "elastic bands in r²SCAN and then in HSE06, with their ends' relaxations, in our DFT code, 3 runs (81 atoms): 342 to 705 s each on 16 vCPUs (AMD EPYC).", "HSE06 single point, in our DFT code (81 atoms): 49 s on 16 vCPUs (AMD EPYC).", "r²SCAN single points that test a closed shell against spin-polarised states, in our DFT code, 3 runs (81 to 271 atoms): 37 to 491 s each on 16 vCPUs (AMD EPYC)."]}